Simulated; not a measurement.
{"formula": "LaTeF", "space_group": "P-6m2", "property": "electric field gradients and quadrupole couplings", "method": {"name": "r²SCAN", "program": "dft", "known_error": "In our tests on 74 crystals, 83 quadrupole couplings of various elements lay typically 10% from the measured ones, and within 25% four times in five, though small ones can be far off."}, "notes": ["The gradients are for atoms at rest. Vzz is the tensor's principal value of largest size. A coupling is the size of eQVzz/h, for the isotope's tabulated quadrupole moment Q (Stone, IAEA, INDC(NDS)-0833, 2021).", "Spin–orbit coupling is left out, which can move the gradients at and beside Te. In our tests it moved some heavy elements' by next to nothing, and Bi's in Bi₂Se₃ by over half.", "The remaining notes are on the crystal's structure and ground state.", "With spin–orbit coupling a gap in r²SCAN is usually too narrow, so it needn't be nearer the real one than the gap without."], "values": {"sites": {"La": {"Vzz_1e21_V_per_m2": 8.48, "asymmetry": 0.0, "Vzz_axis": "along c", "isotope": "139La", "quadrupole_coupling_size_MHz": 42.2, "highest_NQR_line_MHz": 9.05}, "Te": {"Vzz_1e21_V_per_m2": 7.54, "asymmetry": 0.0}, "F": {"Vzz_1e21_V_per_m2": -5.31, "asymmetry": 0.0}}}, "structure": {"cell": {"a": 4.307, "c": 4.554}, "sites": [["La", "1a", 0, 0, 0], ["Te", "1d", "1/3", "2/3", 0.5], ["F", "1e", "2/3", "1/3", 0]], "relaxed_in": "r²SCAN", "starting_structure": "a calculated one from the Alexandria database"}, "ground_state": {"method": "r²SCAN", "program": "dft", "energy_above_hull_meV_per_atom": 0, "magnetic_order": "none"}, "notes_on_the_results": {"notes": ["The remaining notes are on the crystal's structure and ground state.", "At its size, the gap in r²SCAN is typically 20 to 40% too narrow, by our tests, and can be under half the real one."]}, "run_times": {"this_property": ["r²SCAN single point with electric field gradients (3 atoms, 648 k-points): 7 s on 4 vCPUs (AMD EPYC)."]}}